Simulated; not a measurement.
{"formula": "Li2CuF5", "space_group": "C2/c", "property": "band gap", "method": {"name": "HSE06, without phonons or spin–orbit coupling", "program": "dft", "known_error": "In our tests on 44 magnetic insulators of 3d metals, HSE06 missed the measured gap, mostly an edge of absorption, by 0.7 eV on average, and was usually too wide."}, "notes": ["Whether the gap is direct is judged in the zone of the magnetic cell, which is twice as large as the crystal's primitive cell and folds its bands.", "Excitations within a partly filled d shell can absorb light far below this gap.", "The remaining notes are on the crystal's structure and ground state.", "r²SCAN can choose the wrong magnetic order, or give one to a crystal that really has none."], "structure": {"cell": {"a": 9.949, "b": 5.015, "c": 6.945, "beta": 112.01}, "sites": [["Li", "8f", 0.1373, 0.4766, 0.2294], ["Cu", "4a", 0, 0, 0], ["F", "4e", 0, 0.8353, 0.25], ["F", "8f", 0.0811, 0.3225, 0.4557], ["F", "8f", 0.183, 0.1442, 0.1431]], "relaxed_in": "r²SCAN", "starting_structure": "a calculated one from the Materials Project"}, "values": {"band_gap_eV": 3.74, "gap_type": "indirect", "least_direct_gap_eV": 3.78}, "ground_state": {"method": "r²SCAN", "program": "dft", "energy_above_hull_meV_per_atom": 5, "band_gap_eV": 1.59, "magnetic_order": "antiferromagnetic"}, "notes_on_the_results": {"notes": ["The remaining notes are on the crystal's structure and ground state.", "The crystal's relaxation began in space group P-1 with 16 atoms in the primitive cell, and ended within 0.03 Å of the higher symmetry of space group C2/c."]}, "run_times": {"this_property": ["HSE06 single point with band energies (32 atoms, 24 k-points, bands at 8 k-points, spin-polarised): 70 s on 16 vCPUs (Intel Xeon)."]}}